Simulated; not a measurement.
{"formula": "Rb2B2P2S9", "space_group": "Pmn2_1", "property": "relaxed structure and formation energy", "method": {"name": "r²SCAN+rVV10", "program": "dft"}, "notes": ["A learned potential took the relaxation's first steps, and DFT finished it. No distortion of lower symmetry was looked for, except any that an order of spins or orbitals brings, so the crystal may be unstable against one.", "The hull is built from a list of measured and predicted phases of these elements, in the same method. Most of those were relaxed by a learned potential and then loosely by DFT, which in a few left the potential's cell as it was.", "A label such as Rb1 counts that element's sites, in the structure's order.", "Our list of phases has no other structure of this formula, so none was compared.", "The gap in r²SCAN+rVV10 is typically 20 to 30% too narrow, by our tests."], "structure": {"cell": {"a": 6.407, "b": 11.864, "c": 9.356}, "sites": [["Rb", "2a", 0, 0.097, 0], ["Rb", "2a", 0, 0.5831, 0.3692], ["B", "4b", 0.2441, 0.7934, 0.0534], ["P", "2a", 0, 0.565, 0.9719], ["P", "2a", 0, 0.791, 0.7545], ["S", "2a", 0, 0.1525, 0.6447], ["S", "2a", 0, 0.4003, 0.9831], ["S", "2a", 0, 0.6116, 0.7539], ["S", "2a", 0, 0.8308, 0.5508], ["S", "2a", 0, 0.8472, 0.1566], ["S", "4b", 0.2362, 0.3705, 0.564], ["S", "4b", 0.2393, 0.1512, 0.3574]], "relaxed_in": "r²SCAN+rVV10", "before_relaxation": {"source": "a guess, made by putting other elements into another crystal's structure, and relaxing or resizing it with learned potentials", "space_group": "Pmn2_1", "cell": {"a": 6.417, "b": 12.264, "c": 9.674}, "sites": [["Rb", "2a", 0, 0.0887, 0], ["Rb", "2a", 0, 0.595, 0.3684], ["B", "4b", 0.244, 0.7865, 0.0529], ["P", "2a", 0, 0.5663, 0.9676], ["P", "2a", 0, 0.7881, 0.7633], ["S", "2a", 0, 0.163, 0.6433], ["S", "2a", 0, 0.4067, 0.9712], ["S", "2a", 0, 0.6147, 0.7572], ["S", "2a", 0, 0.83, 0.5668], ["S", "2a", 0, 0.8385, 0.1526], ["S", "4b", 0.2368, 0.3725, 0.5596], ["S", "4b", 0.239, 0.1572, 0.3642]]}}, "values": {"formation_energy_eV_per_atom": -0.717, "energy_above_hull_meV_per_atom": 0, "cohesive_energy_eV_per_atom": 3.99, "band_gap_eV": 2.77, "gap_is_direct": true, "least_direct_gap_eV": 2.77, "density_g_per_cm3": 2.54, "volume_Å3_per_atom": 23.7, "magnetic_order": "none", "dimensions_of_bonding": 3, "is_polar": true, "nearest_neighbours_Å": {"B–S": 1.95, "P–S": 1.96, "Rb–S": 3.31}, "neighbours": {"Rb1": "9 S at 3.31 to 3.73 Å", "Rb2": "12 S at 3.36 to 4.21 Å [2 more S at 4.95 Å]", "B": "4 S (3 at 1.95 and 1 at 1.96 Å)", "P1 and P2": "4 S at 1.96 to 2.13 Å", "S1": "2 B at 1.96 Å (114° apart) and 1 Rb at 3.39 Å", "S2 and S4": "1 P at 1.96 Å and 3 Rb at 3.35 to 3.60 Å", "S3": "2 P at 2.11 and 2.13 Å (105° apart) and 3 Rb (1 at 3.61 and 2 at 4.09 Å)", "S5": "2 B at 1.95 Å (107° apart) and 2 Rb at 3.31 and 3.71 Å", "S6 and S7": "1 B at 1.95 Å, 1 P at 2.05 Å (B–S–P 107°) and 2 Rb at 3.36 to 3.73 Å"}, "shortest_distances_of_other_pairs_Å": {"Rb–P": 3.72, "Rb–B": 3.96}, "lowest_mixture_of_other_formulas": [{"formula": "Rb2P2S6", "space_group": "Immm", "share_of_atoms": 0.556, "formation_energy_eV_per_atom": -0.821, "structure_is_from": "the Materials Project"}, {"formula": "RbB3S5", "space_group": "P2_12_12_1", "share_of_atoms": 0.2, "formation_energy_eV_per_atom": -0.749, "structure_is_by_analogy": true}, {"formula": "BS2", "space_group": "P2_1/c", "share_of_atoms": 0.133, "formation_energy_eV_per_atom": -0.449}, {"formula": "BPS3", "space_group": "R-3", "share_of_atoms": 0.111, "formation_energy_eV_per_atom": -0.403, "structure_is_from": "our own calculations"}], "energy_above_that_mixture_meV_per_atom": -7}, "notes_on_the_results": {"notes": ["Through its 4 S, B shares corners with 2 B (B–S–B 107 to 114°) and 2 P. Through its 4 S, each P shares corners with 2 B and 1 P (P–S–P 105°). That count leaves out Rb.", "The formation energy is relative to bcc Rb, α-rhombohedral B, black P (measured enthalpies usually start from red P or else from white P, which lies higher) and orthorhombic S₈.", "No moments survive from a start with parallel spins.", "The band gap is direct, at the zone-boundary point k = (0, 0.5, 0). Here k is in the reciprocal axes of the conventional cell."], "on_the_method": {"known_error": "On compounds with a large volume per atom in our tests, it missed measured formation enthalpies by 0.06 eV per atom and volumes by 1.7% on average. Its competing phases and elements may have used any of our builds. Put on one zero, their energies agreed within 0.13 meV per atom in nine of ten, but about one magnetic run in fifty ended in another state."}}, "run_times": {"relaxation_and_ground_state": ["The learned potential PET-MAD, first guess at the structure, which DFT may not use (30 atoms): 16 s on 4 vCPUs (Intel Xeon).", "r²SCAN+rVV10 single point, 2 runs (30 atoms): 16 s (12 k-points, spin-polarised) and 19 s (60 k-points) on 16 vCPUs (Intel Xeon).", "r²SCAN+rVV10 relaxation (30 atoms, 12 k-points, 7 steps): 36 s on 16 vCPUs (Intel Xeon).", "r²SCAN+rVV10 single point with band energies, 2 runs (30 atoms, 12 k-points): 14 s (bands at 13 k-points) and 43 s (bands at 54 k-points) on 16 vCPUs (Intel Xeon).", "Together these used 35 vCPU-minutes."]}}